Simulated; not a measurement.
{"formula": "InAlN2", "space_group": "Pna2_1", "property": "point defect", "of": {"defect": "Mg on In's site"}, "method": {"name": "r²SCAN supercell at one k-point, searched from several starting structures in PBEsol, relaxed in VASP, given its energies by single points in our DFT code, corrected for its size, and set against HSE06's band edges", "program": "VASP 6.6.1 for the supercells' structures, with our DFT code for their energies, our DFT code for the band edges and the permittivity, and pydefect 0.10.1 for the correction", "known_error": "Twenty-four acceptors' levels were 0.26 eV from measured ones on average, and mostly too deep, and localised holes were up to 0.8 eV too deep; formation energies were 0.5 eV off for Schottky and Frenkel pairs, nearly all in halides, and a like calculation of neutral oxygen vacancies was 0.8 eV off. All those tests but the oxygen vacancies' had VASP's energies for the supercells, and not our DFT code's. The cells weren't relaxed again in our DFT code, which would usually change the energies only slightly. A capture's relaxation and emission peak are more sensitive to that."}, "notes": ["Charges from +1 to −1 were calculated, in a supercell of 64 atoms whose images lie 10.3 Å apart. There, at one mean-value k-point, away from Γ, VASP relaxed eight defect structures with PBEsol, and then, with r²SCAN, the best at each charge that the defect held. A relaxation stops, often at its first step in the second functional, once it is predicted to gain under 4 meV more in the first or 8 meV in the second, and that gain is counted. One that runs out of steps may have up to 50 meV left. The size correction (after Kumagai and Oba) uses a static permittivity of 9.7 to 11.2 by axis.", "The remaining notes are on the crystal's structure and ground state.", "The gap in r²SCAN is typically 20 to 30% too narrow, by our tests."], "caution": "Some of these results are doubtful; see the notes after them.", "values": {"host_band_gap_eV": 2.78, "stable_charges": null, "transition_levels": [{"charges": "0/-1", "above_valence_band_eV": null, "below_conduction_band_eV": null}], "formation_energy_with_fermi_level_at_valence_band_top_eV": {"+1": null, "0": 1.83, "-1": 2.48}, "formation_energy_with_fermi_level_in_mid_gap_eV": 1.09, "growth_for_these_energies": {"chemical_potentials_from_elements_at_0_K_eV": {"Mg": -1.4, "In": 0.0}, "in_equilibrium_with": ["the phases into which the crystal would decompose, in its place", "elemental In", "solid AlN from the Materials Project", "solid Mg₃N₂ from the Materials Project"]}, "unpaired_electrons": {"0": 1, "-1": 0}, "capture_of_a_carrier": {"charge_before": 0, "captures": "electron", "zero_phonon_line_eV": 2.13, "relaxation_energy_eV": 0.55, "mean_phonon_energy_meV": 60, "huang_rhys_factor": 9.2, "classical_barrier_to_nonradiative_capture_eV": 1.13, "emission_peak_if_radiative_eV": 1.58, "emission_width_at_300_K_eV": 0.47}}, "structure": {"cell": {"a": 5.714, "b": 6.646, "c": 5.359}, "sites": [["In", "4a", 0.0908, 0.1235, 0], ["Al", "4a", 0.0761, 0.6256, 0.0028], ["N", "4a", 0.0596, 0.6032, 0.3545], ["N", "4a", 0.1042, 0.147, 0.4061]], "relaxed_in": "r²SCAN", "starting_structure": "a calculated one from the Materials Project"}, "ground_state": {"method": "r²SCAN", "program": "our DFT code", "energy_above_hull_meV_per_atom": 14, "magnetic_order": "none"}, "notes_on_the_results": {"notes": ["Aligned by the mean electrostatic potential, HSE06's valence-band top lies 0.59 eV below r²SCAN's, and its conduction-band bottom 0.12 eV above r²SCAN's, whose gap is 2.07 eV with the supercell's settings. Unless it is said below, a deep level stays put while those edges move, so its depth changes by that edge's shift.", "The formation energies and levels are from single points in our DFT code with r²SCAN, at the same k-point, on the structures that VASP relaxed: the perfect cell's and the defect's at charges of +1 and −1, and also as the trapped hole distorts it. The elements' energies are our DFT code's too, as the chemical potentials are. The structures, the spins, the orbitals that decide which states count and the relaxation that follows a capture are VASP's. So are r²SCAN's own gap and band edges above.", "At the level (0/−1) the hole is localised on a single N (one with 2 Al, 1 In and 1 Mg neighbours), though it is at the point of spreading. Its energy is taken from the orbital that it empties, in the distorted cell with that orbital filled, since r²SCAN would spread it out, and moves with the valence-band top from r²SCAN to HSE06. It isn't known whether the defect can turn positive, since no starting structure put a second hole into the first one's distortion.", "At a charge of −1, it has 4 N at 2.09 to 2.13 Å, where In had 4 N at 2.15 to 2.18 Å. At a charge of 0 the defect has the localised hole. 54% of its orbital is on one N, with 8% on another N nearby. The first N's 2 bonds to Al, of 1.87 Å, lengthen by 0.04 Å, its bond to Mg, of 2.10 Å, lengthens by 0.23 Å, and its bond to In, of 2.13 Å, lengthens by 0.04 Å.", "By these energies the crystal can't form from N₂ at 1000 K and 1 bar (−1.03 eV for N), so, of the growths that its competing phases allow, the one that needs the least of that gas is taken, whether or not it is the best. These energies put the crystal 14 meV per atom above its competing phases of other formulas, which is within the functional's error, so it is taken as level with them, which narrows the chemical potentials' range or fixes them.", "At a charge of 0 the defect can capture an electron from the conduction-band bottom, which frees 2.13 eV. The atoms then move, by 1.3 amu^½ Å in mass-weighted distance, and give 0.55 eV to phonons, so the emission peaks at 1.58 eV. Of that relaxation, 0.16 eV is the correction for the cell's size, mostly for the ions' polarisation beyond it. The motion and its forces are only those within the cell. By the forces that set off that motion, the phonons' mean energy is 60 meV, and so the Huang–Rhys factor is 9.2. That makes the band 0.43 eV wide at half its height in the cold, and 0.47 eV at 300 K. The two states' parabolas cross 1.1 eV up, which is the classical barrier to capture without light. Any error in HSE06's gap passes into these energies. Stiff modes rule the phonons' mean energy, so the Huang–Rhys factor is a lower bound. In our tests in GaN, this method's emission peaks were 0.15 to 0.9 eV too low.", "With the Fermi level less than 0.30 eV below the conduction-band bottom its energy is below zero, so it would form until it had pushed the Fermi level back.", "Only the nearest neighbours are listed, so longer bonds may be left out. HSE06 often makes so wide a gap too narrow, by a few tenths of an eV or, in the widest, by over 2 eV, so levels may lie further from one edge or both than is given, and one just inside the true gap may be missed. The edges' error also passes into the formation energies of charged states, and of those with a shallow or localised carrier.", "With two or more holes, this defect may have a lower structure than the search found, since the atoms around it can then bond or move in more ways than were tried. So the values that this is likeliest to change aren't given, and the others are for the structures that were found."]}, "run_times": {"this_property": ["Our DFT code, r²SCAN single point, 5 runs: from 12 s (16 atoms, 48 k-points) to 40 s (64 atoms, 1 k-point) on 4 vCPUs (Intel Xeon), summing to 2.1 min.", "Our DFT code, HSE06 single point with band energies (16 atoms, 54 k-points, bands at 2 k-points): 54 s on 16 vCPUs (AMD EPYC).", "Our DFT code, r²SCAN single point with band energies, 2 runs (16 atoms, 108 k-points): 10 s (bands at 4 k-points) and 31 s (bands at 14 k-points) on 4 vCPUs.", "Our DFT code, r²SCAN DFPT Γ-point phonons, permittivity and Born charges with their ground state (16 atoms, 72 k-points, further k-points of its own for the field's response): 5 s on one H100 GPU.", "pydefect, finite-size charge corrections, 11 runs: 2 s each on 4 vCPUs, summing to 22 s.", "Its runs, timed or not, include those on the perfect crystal, and any on an element, but not those behind its hull of competing phases."]}}